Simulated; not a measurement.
{"fragment": "cyclo[C(CH2CH3)CH2CH2CH2CH]", "formula": "C7H12", "face": "IrSi(011)", "about": "Part of a network of reactions for the thermal atomic layer deposition of IrSi on itself. The slab was cut from the crystal at rev-vdW-DF2's lattice (a = 5.556, b = 3.295, c = 6.265 Å), and is 7.4 Å thick, with its lowest 50% of atoms held and Si outermost. In rev-vdW-DF2 it had the lowest surface energy, by only 1 to 3%, of 38 endings of 9 low-index faces that aren't polar, each in its smallest cell, at chemical potentials midway between those of the film's equilibria with its two neighbouring solids. In rev-vdW-DF2's tests of this slab with Cl, CO and an adatom, a finer k-mesh than the energies' moved an energy of adsorption by up to 0.03 eV (1.6%), and more held layers by 0.07 eV (4.1%), where the percentages are of those energies' mean size.", "method": "Plane-wave PAW DFT. rev-vdW-DF2 made the structures and vibrations, from starts that learned potentials proposed, and r²SCAN+rVV10, optB88-vdW and RPBE are single points on those structures. optB88-vdW is close kin to rev-vdW-DF2, so their agreement shows little, and RPBE has no dispersion, so it binds large fragments too weakly. A star marks what is adsorbed. Each fragment is alone in its cell on a clean face, where a film that grows is crowded and rough. Energies are electronic, with no zero-point energy unless they say so. The slab is Ir48Si48, with its lowest 48 atoms held, in a cell of 1.57 nm² by 25 Å, with a dipole correction. Its k-mesh is 2×2 shifted for structures and 2×2 shifted for energies, which are extrapolated from a Gaussian smearing of 0.2 eV. Each energy had a search for lower electronic states. rev-vdW-DF2's also tested for a magnet, and the other methods have spin only where it found one. Free molecules and solids were relaxed in rev-vdW-DF2 too, in cells and meshes of their own, and each method has one cutoff for them and the slab. Atoms count as bonded within 1.22 times the sum of their covalent radii plus 0.1 Å, and hollows of different stacking aren't told apart. Wavenumbers are with the slab held still, so by the reduced mass the stretch of a bond to one of its atoms is too low, by up to about half where that atom is much the lighter.", "search": "The learned potential PET-MAD relaxed 112 starts, which were made by docking it at random sites. It then tried 96 changes to the lowest. Another learned potential relaxed 144 more starts. DFT relaxed 5 of the proposed structures.", "known_errors": ["Against 9 binding energies of H, O and small molecules on Ru, Rh and Ir, derived from measurements, the mean absolute error was 0.33 eV (29% of the mean size) in rev-vdW-DF2, 0.49 (43%) in r²SCAN+rVV10, 0.33 (29%) in optB88-vdW and 0.29 (25%) in RPBE. In rev-vdW-DF2, all of them were too strong. RPBE's error is mostly that of NH₃ and two alkanes, which it binds too weakly or not at all. In rev-vdW-DF2, 7 differences between them of over 0.2 eV (0.61 on average) were 25% off, and 100% had the right sign. So rev-vdW-DF2 missed our pass mark (0.2 eV and 25%, with differences under 50% off and 85% right in sign). Trends between faces are barely tested. No measured case had a halogen, a precursor or a large ligand, or was on Mo or a compound.", "A random 75 early fragments were searched again, about three times as hard and from another seed. In rev-vdW-DF2 that found a state over 0.1 eV lower (3% of a mean formation energy) in 6 of them, by at most 0.8 eV. The larger ones among them had had about 50 to 65 starts on PET-MAD, where later ones have 112."], "adsorption_energy_eV": {"reaction": "cyclo[C(CH2CH3)CH2CH2CH2CH](g) → cyclo[C(CH2CH3)CH2CH2CH2CH]*", "rev-vdW-DF2": -1.24, "r²SCAN+rVV10": -1.46, "optB88-vdW": -1.3, "RPBE": 0.14, "range": "1.60 eV, 155% of their mean size (0.22 eV without RPBE)", "signs": "differ, but only by RPBE's"}, "formation_energy_eV": {"reaction": "7 CH4(g) → cyclo[C(CH2CH3)CH2CH2CH2CH]* + 8 H2(g)", "rev-vdW-DF2": 4.64, "r²SCAN+rVV10": 5.2, "optB88-vdW": 4.57, "RPBE": 6.93, "range": "2.36 eV, 44% of their mean size (0.63 eV without RPBE)", "signs": "agree"}, "desorption": {"about": "Whole, by detailed balance with an ideal gas, assuming that every collision sticks with no barrier, on 15 sites a nm². It may react sooner. The adsorbate's atoms vibrate harmonically on a rigid slab, with imaginary modes and those under 50 cm⁻¹ raised to that, which understates the entropy of what is loosely bound.", "°C": [200, 300, 400], "rev-vdW-DF2_zero_point_change_on_adsorbing_eV": 0.02, "free_energy_of_adsorption_at_10_Pa_eV": {"rev-vdW-DF2": [0.19, 0.48, 0.77], "r²SCAN+rVV10": [-0.02, 0.27, 0.56], "optB88-vdW": [0.13, 0.42, 0.71]}, "log10_rate_constant_per_s": {"rev-vdW-DF2": [6.0, 8.1, 9.6], "r²SCAN+rVV10": [3.7, 6.2, 8.0], "optB88-vdW": [5.3, 7.6, 9.2], "range": [2.3, 1.9, 1.6]}, "unbound_at_this_structure_or_too_weakly_bound_for_a_rate_in": ["RPBE"]}, "in_rev-vdW-DF2": {"bonded": "C to 1 Si (×2)", "bonds_to_the_slab_Å": {"C8–Si(s)": [1.98], "C9–Si(s)": [1.94]}, "own_bonds_Å": {"C1–C5": 1.53, "C5–C8": 1.54, "C8–C9": 1.59, "C9–C11": 1.56, "C11–C14": 1.54, "C8–C17": 1.54, "C14–C17": 1.53}, "bader_charge_e": -1.14, "bader_charges_e": {"C1": 0.01, "C5": 0.05, "C8": -0.55, "C9": -0.62, "C11": 0.03, "C14": 0.04, "C17": 0.03}, "work_function_eV": {"clean": 4.95, "with_it": 4.69}, "largest_move_of_a_slab_atom_Å": 0.4, "wavenumbers_cm-1": "51 67 109 120 148 177 200 241 265 289 399 450 528 565 638 756 790 814 852 895 905 932 985 999 1020 1047 1055 1066 1123 1155 1166 1208 1222 1259 1272 1281 1296 1305 1361 1416 1426 1428 1434 1442 1443 2876 2884 2903 2904 2909 2911 2922 2957 2958 2975 2984 3002", "poses_and_their_eV_above_it_on_the_structures_mesh": [["C to 1 Si (×2)", 0.0], ["C to 1 Si; C to 1 Ir", 0.04], ["C to 1 Si; C to 1 Ir", 0.07], ["C to 1 Si; C to 1 Ir", 0.09], ["C to 1 Si", 0.16]], "structure_Å": "C1 0.00 0.00 2.81; H2 -0.13 0.82 3.54; H3 0.79 -0.67 3.20; H4 0.38 0.45 1.88; C5 -1.30 -0.77 2.59; H6 -1.63 -1.22 3.55; H7 -1.11 -1.61 1.90; C8 -2.47 0.07 2.06; C9 -3.80 -0.80 1.99; H10 -3.65 -1.67 2.66; C11 -4.95 0.09 2.56; H12 -5.84 0.12 1.90; H13 -5.28 -0.30 3.53; C14 -4.34 1.49 2.73; H15 -4.44 2.06 1.79; H16 -4.83 2.08 3.52; C17 -2.86 1.23 3.00; H18 -2.24 2.13 2.87; H19 -2.72 0.89 4.05; Si(s) -2.04 0.75 0.25; Si(s) -4.21 -1.53 0.24"}, "run_times": ["a search for a fragment's poses with the learned potential PET-MAD (115 atoms): 642 s on 16 vCPUs (AMD EPYC).", "relaxations with a learned potential, and not DFT (115 atoms): 17 s on one shared H100.", "rev-vdW-DF2 relaxation of a slab, 6 runs (96 to 115 atoms): 55 to 834 s each on 16 vCPUs (AMD EPYC, Intel Xeon).", "rev-vdW-DF2 single point on a slab, with a search for lower electronic states, 4 runs (96 to 115 atoms): 29 to 313 s each on 16 vCPUs (AMD EPYC).", "r²SCAN+rVV10 single point on a slab, with a search for lower electronic states, 2 runs (96 to 115 atoms): 116 to 191 s each on 16 vCPUs (AMD EPYC).", "optB88-vdW single point on a slab, with a search for lower electronic states, 2 runs (96 to 115 atoms): 31 to 63 s each on 16 vCPUs (AMD EPYC, Intel Xeon).", "RPBE single point on a slab, with a search for lower electronic states, 2 runs (96 to 115 atoms): 21 to 80 s each on 16 vCPUs (AMD EPYC, Intel Xeon).", "rev-vdW-DF2 force constants of an adsorbate by finite differences in the DFT code, 4 runs (115 atoms): 526 to 1,321 s each on 16 vCPUs (AMD EPYC, Intel Xeon)."]}